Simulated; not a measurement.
{"series": "H in the O vacancy → the vacancy + H on a nearby anion, in a cell of charge +1, at the vacancy that O270 leaves in a stack of HfO₂/SiO₂ on Si(001), and in stacks of the same bonding, by the high-κ layer's share of Zr", "what_changes": "the high-κ layer's share of Zr", "about": "These values are gathered from the members' own records, and the series may have further members that aren't given here. A pair of members is compared in the methods that have both. The methods disagree on it if two put it in opposite orders, each by more than any stated margin, and it's otherwise too close to tell if one is within that margin. Signs are counted likewise. A percentage is null where the mean size is within the margin. Agreement between methods doesn't show that they're right.", "quantities": [{"quantity": "the barrier from the start, in eV", "methods_and_checks": ["Plane-wave PAW DFT, with waves that fade out about a cutoff of 510 eV and end at 561, the one k-point (¼, ¼, ¼) and 0.01 eV of Gaussian smearing. A learned potential proposed each route, and r²SCAN and HSE06 each relaxed its ends and its elastic band, unless a member's note says otherwise. The other hybrids are single points on HSE06's path, and the other functionals on r²SCAN's. Each member has its own lowest route, so the partner atoms can differ, as well as what the series changes. A route has a start and an end. Each is this route's own local minimum, with the reactants or the products side by side, and their lowest form can lie well under it. Against 10 measured activation energies of H₂'s reaction with dangling bonds and of the H's loss, with zero-point terms, HSE06 was 0.35 eV off on average (16% of their size). That missed our marks, but beat predicting no change between like cases. The others' mean misses were: HISS 0.36 eV (17%), r²SCAN 0.39 eV (18%). At the Si and Ge of a channel, its barriers counted from H₂ in the gas were on average 0.33 eV too low (21%), and its energies to free an H atom 0.48 eV too high (18%). Some of the measured barriers count from H₂ dissolved in the oxide, which could move that first error by 0.1 eV (6%) either way. Those are all in Si, SiGe, SiC or SiO₂, and no other material's, passivant's or step's energy was checked."], "members": [{"member": "0%: a vacancy of O, with Si", "HSE06": 1.97, "HISS": 2.18, "r²SCAN": 1.99}, {"member": "48%: a vacancy of O, with Si", "note": "The two functionals' paths differ, so only the values on HSE06's are given here. In HSE06 and r²SCAN the program warned that an end may lie above its minimum, which would make the barrier from it too low. In HSE06 the path passes a well of at least 0.35 eV, so it is more than one step, and only one of its tops was climbed. In HSE06 the path dips at least 0.31 eV under its start on that side of the top, so the barrier from that dip is higher. In r²SCAN another route's start, with the reactants placed otherwise, lies 0.12 eV under this one's, so the barrier from there is that much higher. The two paths differ in whether O121–Hf253, Hf141–O244, O273–Zr274, O273–Zr283, O125–Hf253, Hf126–O267, Zr174–O244, Hf182–O273, O195–Zr260, O244–Hf253 and Hf150–O261 change, so some of the functionals' spread may come from that. HSE06's end relaxed to another structure than r²SCAN's, with an atom over 0.7 Å away, so their reaction energies and the barriers from there can't be compared.", "HSE06": 1.5, "HISS": 1.68}], "agreement": {"margin": 0.05, "all methods": {"on_each_member's_sign": {"agree": 2, "disagree": 0}, "on_each_pair's_order": {"agree": 1, "disagree": 0}}, "HISS against HSE06": {"on_each_member's_sign": {"agree": 2, "disagree": 0}, "on_each_pair's_order": {"agree": 1, "disagree": 0}, "mean_difference": 0.195, "mean_absolute_difference_as_percent_of_the_mean_size": 11.2, "mean_absolute_difference_in_changes_between_members_as_percent_of_their_mean_size": 6.4}}}, {"quantity": "the reverse barrier, in eV", "methods_and_checks": ["Plane-wave PAW DFT, with waves that fade out about a cutoff of 510 eV and end at 561, the one k-point (¼, ¼, ¼) and 0.01 eV of Gaussian smearing. A learned potential proposed each route, and r²SCAN and HSE06 each relaxed its ends and its elastic band, unless a member's note says otherwise. The other hybrids are single points on HSE06's path, and the other functionals on r²SCAN's. Each member has its own lowest route, so the partner atoms can differ, as well as what the series changes. A route has a start and an end. Each is this route's own local minimum, with the reactants or the products side by side, and their lowest form can lie well under it. Against 10 measured activation energies of H₂'s reaction with dangling bonds and of the H's loss, with zero-point terms, HSE06 was 0.35 eV off on average (16% of their size). That missed our marks, but beat predicting no change between like cases. The others' mean misses were: HISS 0.36 eV (17%), r²SCAN 0.39 eV (18%). At the Si and Ge of a channel, its barriers counted from H₂ in the gas were on average 0.33 eV too low (21%), and its energies to free an H atom 0.48 eV too high (18%). Some of the measured barriers count from H₂ dissolved in the oxide, which could move that first error by 0.1 eV (6%) either way. Those are all in Si, SiGe, SiC or SiO₂, and no other material's, passivant's or step's energy was checked."], "members": [{"member": "0%: a vacancy of O, with Si", "HSE06": 0.59, "HISS": 0.7, "r²SCAN": 0.53}, {"member": "48%: a vacancy of O, with Si", "note": "The two functionals' paths differ, so only the values on HSE06's are given here. In HSE06 and r²SCAN the program warned that an end may lie above its minimum, which would make the barrier from it too low. In HSE06 the path passes a well of at least 0.35 eV, so it is more than one step, and only one of its tops was climbed. In HSE06 the path dips at least 0.31 eV under its start on that side of the top, so the barrier from that dip is higher. In r²SCAN another route's start, with the reactants placed otherwise, lies 0.12 eV under this one's, so the barrier from there is that much higher. The two paths differ in whether O121–Hf253, Hf141–O244, O273–Zr274, O273–Zr283, O125–Hf253, Hf126–O267, Zr174–O244, Hf182–O273, O195–Zr260, O244–Hf253 and Hf150–O261 change, so some of the functionals' spread may come from that. HSE06's end relaxed to another structure than r²SCAN's, with an atom over 0.7 Å away, so their reaction energies and the barriers from there can't be compared.", "HSE06": 0.61, "HISS": 0.73}], "agreement": {"margin": 0.05, "all methods": {"on_each_member's_sign": {"agree": 2, "disagree": 0}, "on_each_pair's_order": {"agree": 0, "disagree": 0, "too_close_to_tell": 1}}, "HISS against HSE06": {"on_each_member's_sign": {"agree": 2, "disagree": 0}, "on_each_pair's_order": {"agree": 0, "disagree": 0, "too_close_to_tell": 1}, "mean_difference": 0.115, "mean_absolute_difference_as_percent_of_the_mean_size": 19.2, "mean_absolute_difference_in_changes_between_members_as_percent_of_their_mean_size": null}}}, {"quantity": "the reaction energy, in eV", "methods_and_checks": ["Plane-wave PAW DFT, with waves that fade out about a cutoff of 510 eV and end at 561, the one k-point (¼, ¼, ¼) and 0.01 eV of Gaussian smearing. A learned potential proposed each route, and r²SCAN and HSE06 each relaxed its ends and its elastic band, unless a member's note says otherwise. The other hybrids are single points on HSE06's path, and the other functionals on r²SCAN's. Each member has its own lowest route, so the partner atoms can differ, as well as what the series changes. A route has a start and an end. Each is this route's own local minimum, with the reactants or the products side by side, and their lowest form can lie well under it. Against 10 measured activation energies of H₂'s reaction with dangling bonds and of the H's loss, with zero-point terms, HSE06 was 0.35 eV off on average (16% of their size). That missed our marks, but beat predicting no change between like cases. The others' mean misses were: HISS 0.36 eV (17%), r²SCAN 0.39 eV (18%). At the Si and Ge of a channel, its barriers counted from H₂ in the gas were on average 0.33 eV too low (21%), and its energies to free an H atom 0.48 eV too high (18%). Some of the measured barriers count from H₂ dissolved in the oxide, which could move that first error by 0.1 eV (6%) either way. Those are all in Si, SiGe, SiC or SiO₂, and no other material's, passivant's or step's energy was checked."], "members": [{"member": "0%: a vacancy of O, with Si", "HSE06": 1.39, "HISS": 1.48, "r²SCAN": 1.46}, {"member": "48%: a vacancy of O, with Si", "note": "The two functionals' paths differ, so only the values on HSE06's are given here. In HSE06 and r²SCAN the program warned that an end may lie above its minimum, which would make the barrier from it too low. In HSE06 the path passes a well of at least 0.35 eV, so it is more than one step, and only one of its tops was climbed. In HSE06 the path dips at least 0.31 eV under its start on that side of the top, so the barrier from that dip is higher. In r²SCAN another route's start, with the reactants placed otherwise, lies 0.12 eV under this one's, so the barrier from there is that much higher. The two paths differ in whether O121–Hf253, Hf141–O244, O273–Zr274, O273–Zr283, O125–Hf253, Hf126–O267, Zr174–O244, Hf182–O273, O195–Zr260, O244–Hf253 and Hf150–O261 change, so some of the functionals' spread may come from that. HSE06's end relaxed to another structure than r²SCAN's, with an atom over 0.7 Å away, so their reaction energies and the barriers from there can't be compared.", "HSE06": 0.88, "HISS": 0.95}], "agreement": {"margin": 0.05, "all methods": {"on_each_member's_sign": {"agree": 2, "disagree": 0}, "on_each_pair's_order": {"agree": 1, "disagree": 0}}, "HISS against HSE06": {"on_each_member's_sign": {"agree": 2, "disagree": 0}, "on_each_pair's_order": {"agree": 1, "disagree": 0}, "mean_difference": 0.08, "mean_absolute_difference_as_percent_of_the_mean_size": 7.0, "mean_absolute_difference_in_changes_between_members_as_percent_of_their_mean_size": 3.9}}}]}